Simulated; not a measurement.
{"formula": "C16H14S4", "space_group": "P2_1/c", "property": "orbital make-up of the electronic states", "method": {"name": "r²SCAN+rVV10, with Löwdin's projections of the states", "program": "our DFT code", "known_error": "In our tests on 61 crystals, our DFT code and VASP agreed within 0.05 eV on a centre and 1 point on a share nine times in ten, but another choice of orbitals often changes a share by 10 to 60% of itself, and typically moves a centre by 0.1 eV, or by 0.3 for an early metal's d and 0.7 for a metal's p."}, "notes": ["Our DFT code projects the states on free atoms' orbitals, made orthogonal by Löwdin's method, and our own script averages over energy, so counts and shares are approximate.", "A shell's centre is the mean energy of the middle 80% of its filled states, over all its element's atoms, and its marks are the means around their 10% and 90% points. Its count includes its share of the bonds, so a formally empty shell has one too.", "Energies are from the valence-band top, and states are counted down to −12 eV, or −17 for C 2p and S 3p. A shell may have gaps between its marks, so its centre is a mean and needn't be a level. Weight in a distant band can pull a mark far out, and the centre too.", "The shares of the highest filled and the lowest empty state are means over any states that are degenerate with them. Those within 0.3 eV can differ, since a flatter band nearby can outweigh that state.", "The rest of the states lies in shells that aren't named, such as most elements' outer s, or in no orbital, as between the atoms.", "The remaining notes are on the crystal's structure and ground state.", "In a crystal of molecules, the gap in r²SCAN+rVV10 was typically 35 to 45% narrower than by G₀W₀ in our tests."], "values": {"filled_shells": {"C 2p": {"electrons_per_atom": 3.1, "centre_eV": null, "lower_mark_eV": null, "upper_mark_eV": -1.5}, "H 1s": {"electrons_per_atom": 0.7, "centre_eV": -5.85, "lower_mark_eV": -10.0, "upper_mark_eV": -3.2}, "S 3p": {"electrons_per_atom": 4.2, "centre_eV": -2.43, "lower_mark_eV": -7.3, "upper_mark_eV": -0.2}}, "shares_within_0.3_eV_of_the_valence_band_top_percent": {"S 3p": 89, "C 2p": 8, "the rest": 2}, "shares_within_0.3_eV_of_the_conduction_band_bottom_percent": {"C 2p": 60, "S 3p": 34, "H 1s": 1, "the rest": 5}, "shares_of_the_highest_filled_state_percent": {"S 3p": 92, "C 2p": 6, "the rest": 2}, "shares_of_the_lowest_empty_state_percent": {"C 2p": 62, "S 3p": 32, "H 1s": 1, "the rest": 6}}, "structure": {"cell": {"a": 10.047, "b": 8.693, "c": 8.829, "beta": 106.9}, "sites": [["C", "4e", 0.0246, 0.0384, 0.0806], ["C", "4e", 0.199, 0.7235, 0.404], ["C", "4e", 0.2244, 0.0044, 0.4739], ["C", "4e", 0.2617, 0.624, 0.8989], ["C", "4e", 0.2808, 0.1476, 0.4613], ["C", "4e", 0.3569, 0.6046, 0.8117], ["C", "4e", 0.3741, 0.1657, 0.3729], ["C", "4e", 0.4116, 0.0392, 0.2977], ["H", "4e", 0.014, 0.0217, 0.832], ["H", "4e", 0.1378, 0.0447, 0.1219], ["H", "4e", 0.1536, 0.5085, 0.0451], ["H", "4e", 0.253, 0.2461, 0.5211], ["H", "4e", 0.384, 0.7036, 0.7523], ["H", "4e", 0.4183, 0.2219, 0.8641], ["H", "4e", 0.4838, 0.0526, 0.2279], ["S", "4e", 0.032, 0.7357, 0.4245], ["S", "4e", 0.277, 0.561, 0.3852]], "relaxed_in": "r²SCAN+rVV10", "starting_structure": "a measured one from the Crystallography Open Database"}, "ground_state": {"method": "r²SCAN+rVV10", "program": "our DFT code", "energy_above_hull_meV_per_atom": 160, "magnetic_order": "none"}, "notes_on_the_results": {"notes": ["Part of C 2p lies far down, among the s bands, which pull its lower mark down to −11.9 eV, and can pull its centre too, which comes out at −5.50 eV, so neither is given as a value."]}, "run_times": {"this_property": ["Our DFT code, r²SCAN+rVV10 single point with density of states (68 atoms, 3×3×3 k-mesh, 294-point k-mesh for the density of states): 69 s on 16 vCPUs (AMD EPYC)."]}}